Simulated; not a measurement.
{"formula": "C10H16BrN2O2S4Sb", "space_group": "P-1", "property": "Mössbauer parameters", "of": {"nucleus": "121Sb"}, "method": {"name": "r²SCAN+rVV10", "program": "dft", "known_error": "In our tests its isomer shifts missed 16 measured ones by 0.5 mm/s on average, and its quadrupole couplings missed 83 measured ones of various elements, three of them Sb's, by 10% in the median."}, "notes": ["The parameters are for atoms at rest. Velocities are for the γ ray of 37.13 keV. The coupling is eQVzz, for the ground level's tabulated quadrupole moment Q of −543 mb (Stone, IAEA, INDC(NDS)-0833, 2021).", "The isomer shift is against InSb, from the density at the nucleus by a straight line that is fitted to the measured shifts of 16 sites. In our tests that line put InSb itself at +0.47 mm/s, and not at zero. How well it ranks similar crystals hasn't been tested.", "Spin–orbit coupling is left out, which can move the gradients at and beside Sb. In our tests it moved some heavy elements' by next to nothing, and Bi's in Bi₂Se₃ by over half.", "The remaining notes are on the crystal's structure and ground state.", "In a crystal of molecules, the gap in r²SCAN+rVV10 was typically 35 to 45% narrower than by G₀W₀ in our tests."], "structure": {"cell": {"a": 6.33, "b": 11.027, "c": 13.102, "alpha": 70.28, "beta": 82.01, "gamma": 76.5}, "sites": [["N", "2i", 0.2114, 0.3066, 0.0528], ["N", "2i", 0.2828, 0.1489, 0.5946], ["H", "2i", 0.0582, 0.3369, 0.9126], ["H", "2i", 0.075, 0.7452, 0.9639], ["H", "2i", 0.112, 0.1062, 0.9268], ["H", "2i", 0.1089, 0.0252, 0.7143], ["H", "2i", 0.1132, 0.013, 0.5822], ["H", "2i", 0.2144, 0.0548, 0.0588], ["H", "2i", 0.2793, 0.9615, 0.3849], ["H", "2i", 0.2839, 0.9478, 0.2528], ["H", "2i", 0.3023, 0.8231, 0.0493], ["H", "2i", 0.3517, 0.8185, 0.7044], ["H", "2i", 0.3453, 0.1776, 0.7361], ["H", "2i", 0.4403, 0.3821, 0.932], ["H", "2i", 0.4465, 0.9061, 0.927], ["H", "2i", 0.5036, 0.9062, 0.5896], ["H", "2i", 0.5033, 0.2517, 0.6182], ["H", "2i", 0.4694, 0.6785, 0.9342], ["Sb", "2i", 0.0125, 0.5261, 0.6766], ["C", "2i", 0.0831, 0.2628, 0.9925], ["C", "2i", 0.1217, 0.3592, 0.13], ["C", "2i", 0.2019, 0.1321, 0.9792], ["C", "2i", 0.1947, 0.2452, 0.5108], ["C", "2i", 0.2107, 0.0235, 0.6398], ["C", "2i", 0.4062, 0.9111, 0.665], ["C", "2i", 0.3824, 0.956, 0.3111], ["C", "2i", 0.4352, 0.1647, 0.6616], ["C", "2i", 0.4383, 0.3034, 0.0099], ["C", "2i", 0.4614, 0.8286, 0.0059], ["O", "2i", 0.4124, 0.1407, 0.9279], ["O", "2i", 0.463, 0.0737, 0.2626], ["S", "2i", 0.0049, 0.2253, 0.4386], ["S", "2i", 0.1493, 0.6222, 0.8316], ["S", "2i", 0.2727, 0.3964, 0.4664], ["S", "2i", 0.287, 0.4145, 0.1933], ["Br", "2i", 0.1565, 0.7059, 0.2666]], "relaxed_in": "r²SCAN+rVV10", "starting_structure": "a measured one from the Crystallography Open Database"}, "values": {"sites": {"Sb": {"isomer_shift_mm_per_s": -5.71, "quadrupole_coupling_mm_per_s": 8.24, "Vzz_1e21_V_per_m2": -18.8, "asymmetry": 0.07, "Vzz_axis": "at 37° to its shortest bond (to S)"}}}, "ground_state": {"method": "r²SCAN+rVV10", "program": "dft", "energy_above_hull_meV_per_atom": 204, "magnetic_order": "none"}, "notes_on_the_results": {"notes": ["By Löwdin's projections, Sb's valence shell holds 1.86 s and 2.32 p electrons, of which the p orbital along the axis of Vzz holds 0.88 electrons, and the two across it 0.72 each on average. These counts move charge from anions to cations, so they compare only between sites with like neighbours, and to about 0.03 electron. In our tests an imbalance of under 0.2 electron followed the gradient poorly. In a few test crystals an s electron was worth about −19 mm/s of shift, and a p electron +1."]}, "run_times": {"this_property": ["r²SCAN+rVV10 single point with electric field gradients (72 atoms, 60 k-points): 55 s on 16 vCPUs (Intel Xeon).", "r²SCAN+rVV10 single point (72 atoms, 60 k-points): 31 s on 16 vCPUs (AMD EPYC).", "Together these used 23 vCPU-minutes."]}}